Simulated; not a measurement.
{"formula": "Hg2CdS3", "space_group": "Cc", "property": "vacancy", "of": {"defect": "S vacancy", "site": ["S", "4a", 0.3762, 0.249, 0.624], "charge": 0}, "method": {"name": "r²SCAN+rVV10 supercell, relaxed in a fixed cell", "program": "dft", "known_error": "In 25 pure metals the vacancy's energy was 0.3 eV from the measured one on average and up to 1.1 eV off, and five vacancies other than O's in compounds with a gap were 0.2 to 1.1 eV too low; no alloy or metallic compound was checked, and of magnetic compounds only two oxides, whose O vacancies were 0.3 and 0.9 eV too high."}, "notes": ["It is in a supercell of 60 atoms that repeats every 11.8 Å.", "In the compound the chemical potential of S is at most its element's, and wherever it is lower, the vacancy costs less by as much.", "Only the neutral defect was calculated, though in a crystal with a gap a charged one may cost less.", "An element's sites are numbered in the order in which the structure lists them.", "The values leave out spin–orbit coupling."], "caution": "The crystal's structure or ground state is in some doubt; see the notes after the results.", "values": {"formation_energy_with_its_atom_put_in_its_element_eV": 1.59, "the_same_with_no_atom_moved_eV": 2.14, "element_as": "orthorhombic S₈ (space group Fddd)", "change_of_net_moment_muB": 0.0}, "structure": {"cell": {"a": 7.2, "b": 12.468, "c": 7.207, "beta": 109.52}, "sites": [["Hg", "4a", 0.0004, 0.0831, -0.0008], ["Hg", "4a", 0, 0.2507, 0.5], ["Cd", "4a", 0.4993, 0.0834, 0.4988], ["S", "4a", 0.3727, 0.4163, 0.1234], ["S", "4a", 0.3766, 0.0818, 0.1264], ["S", "4a", 0.3762, 0.249, 0.624]], "relaxed_in": "r²SCAN+rVV10", "starting_structure": "a calculated one from the Alexandria database"}, "ground_state": {"method": "r²SCAN+rVV10", "program": "dft", "energy_above_hull_meV_per_atom": 32, "magnetic_order": "none"}, "notes_on_the_results": {"notes": ["Of the sites that DFT relaxed, the cheapest is S3. In the unrelaxed cell, electrons or holes crowd the bands, for which our own rough estimate has taken 0.76 eV off. Without such corrections, relaxing gains 1.31 eV.", "Relaxing moves the nearest atoms: 1 Cd by 0.30 Å inwards; 3 Hg by between 0.85 Å inwards and 0.60 Å outwards. The distances that shorten by 0.4 Å or more, to under 3.6 Å, are 1 Hg–Hg from 4.16 to 2.77 Å and 2 Cd–Hg from 4.16 to 3.14 Å.", "The crystal's gap in r²SCAN+rVV10 is 0.33 eV, and the vacancy leaves no level deep in it, and no free electrons or holes. Its filled levels lie in the valence band or near it, so any electrons that it frees lie that low, which doesn't rule out a deep donor.", "A learned potential (PET-OMat) gave DFT its first guesses. It also pushed the atoms around this vacancy to look for other minima, and the lowest that it reached in that way led DFT to the form that counts. Such a search can miss a still lower one. Also relaxed: S1 from a pushed guess, 0.02 eV higher (its largest move is Hg's 0.87 Å and its shortest new contact is Hg–Hg at 2.77 Å); S3 from its first guess, 0.05 eV higher (its largest move is Hg's 0.74 Å and its shortest new contact is Hg–Hg at 2.91 Å); S1 from its first guess, 0.10 eV higher (its largest move is Hg's 0.77 Å and its shortest new contact is Hg–Hg at 2.91 Å); S2, 0.28 eV higher.", "The remaining notes are on the crystal's structure and ground state.", "In r²SCAN+rVV10, a gap as narrow as this crystal's is often half the real one, or less."]}, "run_times": {"this_property": ["The learned potential PET-OMat, relaxations of a supercell with a vacancy (59 atoms, 3 defect positions): 45 s on 16 vCPUs (Intel Xeon).", "r²SCAN+rVV10 relaxation in a fixed cell, 10 runs (9 k-points): from 44 s (59 atoms, 5 steps) to 2.1 min (59 atoms, 13 steps) on 16 vCPUs (AMD EPYC), summing to 13 min.", "r²SCAN+rVV10 single point, 26 runs: from 16 s (12 atoms, 150 k-points) to 86 s (59 atoms, 30 k-points) on 16 vCPUs (AMD EPYC), summing to 25 min.", "r²SCAN+rVV10 single point (12 atoms, 45 k-points): 14 s on 4 vCPUs (AMD EPYC).", "Together these used 10 vCPU-hours.", "Its runs, timed or not, include those on the perfect crystal, but not any shared ones behind its element's energy."]}}